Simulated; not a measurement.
{"formula": "Ac2ZnSnO6", "space_group": "P2_1/c", "property": "Mössbauer parameters", "of": {"nucleus": "119Sn"}, "method": {"name": "r²SCAN", "program": "dft", "known_error": "In our tests its isomer shifts missed 27 measured ones by 0.12 mm/s on average, and its splittings were typically a quarter off, and too large for tin(II)."}, "notes": ["The parameters are for atoms at rest. Velocities are for the γ ray of 23.87 keV. The splitting has the sign of eQVzz, for the excited level's tabulated quadrupole moment Q of −132 mb (Stone, IAEA, INDC(NDS)-0833, 2021).", "The isomer shift is against CaSnO₃ or SnO₂, from the density at the nucleus by a straight line that is fitted to the measured shifts of 27 sites. How well it ranks similar crystals hasn't been tested.", "Spin–orbit coupling is left out, which can move the gradients at and beside Sn. In our tests it moved some heavy elements' by next to nothing, and Bi's in Bi₂Se₃ by over half.", "Where the asymmetry is near 1, the signs and Vzz's axis say little.", "The remaining notes are on the crystal's structure and ground state.", "The gap in r²SCAN is typically 20 to 30% too narrow, by our tests."], "structure": {"cell": {"a": 5.786, "b": 5.79, "c": 10.006, "beta": 125.27}, "sites": [["Zn", "2a", 0, 0, 0], ["Ac", "4e", 0.2429, 0.0291, 0.7495], ["Sn", "2d", 0.5, 0, 0.5], ["O", "4e", 0.1822, 0.2158, 0.4603], ["O", "4e", 0.2446, 0.721, 0.4594], ["O", "4e", 0.3275, 0.0161, 0.2531]], "relaxed_in": "r²SCAN", "starting_structure": "a calculated one from the Alexandria database"}, "values": {"sites": {"Sn": {"isomer_shift_mm_per_s": 0.19, "quadrupole_splitting_mm_per_s": -0.08, "Vzz_1e21_V_per_m2": 0.91, "asymmetry": 0.82, "Vzz_axis": "at 53° to its shortest bond (to O)"}}}, "ground_state": {"method": "r²SCAN", "program": "dft", "energy_above_hull_meV_per_atom": 0, "magnetic_order": "none"}, "notes_on_the_results": {"notes": ["By Löwdin's projections, Sn's valence shell holds 0.76 s and 1.51 p electrons, of which the p orbital along the axis of Vzz holds 0.50 electrons, and the two across it 0.51 each on average. These counts move charge from anions to cations, so they compare only between sites with like neighbours, and to about 0.03 electron. In our tests an imbalance of under 0.2 electron followed the gradient poorly. In a few test crystals an s electron was worth about +3.6 mm/s of shift, and a p electron −0.4."]}, "run_times": {"this_property": ["r²SCAN single point with electric field gradients (20 atoms, 150 k-points): 15 s on 16 vCPUs (Intel Xeon).", "r²SCAN single point (20 atoms, 150 k-points): 21 s on 16 vCPUs (Intel Xeon).", "Together these used 9.6 vCPU-minutes."]}}